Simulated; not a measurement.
{"formula": "Pd3PtCu6", "space_group": "P2_1/m", "property": "orbital make-up of the electronic states", "method": {"name": "r²SCAN, with Löwdin's projections of the states", "program": "our DFT code", "known_error": "In our tests on 61 crystals, our DFT code and VASP agreed within 0.05 eV on a centre and 1 point on a share nine times in ten, but another choice of orbitals often changes a share by 10 to 60% of itself, and typically moves a centre by 0.1 eV, or by 0.3 for an early metal's d and 0.7 for a metal's p."}, "notes": ["Our DFT code projects the states on free atoms' orbitals, made orthogonal by Löwdin's method, and our own script averages over energy, so counts and shares are approximate.", "A shell's centre is the mean energy of the middle 80% of its filled states, over all its element's atoms, and its marks are the means around their 10% and 90% points. Its count includes its share of the bonds, so a formally empty shell has one too.", "Energies are from the Fermi level, and states are counted down to −12 eV. A shell may have gaps between its marks, so its centre is a mean and needn't be a level. Weight in a distant band can pull a mark far out, and the centre too.", "Densities of states are of both spins, and are converged to about 5%, except beside narrow peaks and in dips. Those at the Fermi level are averaged over about 0.1 eV, so beside a steep edge they take in its tail.", "The rest of the states lies in shells that aren't named, such as most elements' outer s, or in no orbital, as between the atoms. Most metals' empty p shells aren't projected on, so their neighbours' counts and shares take in part of that weight.", "These states are calculated without spin–orbit coupling, which would split Pt 5d."], "values": {"filled_shells": {"Pd 4d": {"electrons_per_atom": 9.5, "centre_eV": -2.68, "lower_mark_eV": -4.7, "upper_mark_eV": -0.7}, "Pt 5d": {"electrons_per_atom": 9.2, "centre_eV": -3.04, "lower_mark_eV": -5.2, "upper_mark_eV": -0.6}, "Cu 3d": {"electrons_per_atom": 9.8, "centre_eV": -2.3, "lower_mark_eV": -4.0, "upper_mark_eV": -1.0}}, "states_at_the_fermi_level_per_eV_per_atom": 0.24, "mean_states_per_eV_per_atom_in_ranges_from_the_fermi_level": {"−1.5 to 0 eV": 1.77, "−0.3 to 0 eV": 0.31, "0 to 0.3 eV": 0.25, "0 to 1.5 eV": 0.26}, "shares_at_the_fermi_level_percent": {"Cu 3d": 30, "Pd 4d": 21, "Pt 5d": 10, "the rest": 39}, "states_at_the_fermi_level_per_eV_per_atom_of_its_element": {"Pd 4d": 0.17, "Pt 5d": 0.25, "Cu 3d": 0.12}}, "structure": {"cell": {"a": 7.25, "b": 4.184, "c": 8.861, "beta": 105.55}, "sites": [["Pd", "2e", 0.0496, 0.25, 0.4008], ["Pd", "2e", 0.2504, 0.25, 0.0026], ["Pd", "2e", 0.85, 0.25, 0.8004], ["Pt", "2e", 0.45, 0.25, 0.604], ["Cu", "2e", 0.1561, 0.25, 0.7058], ["Cu", "2e", 0.3544, 0.25, 0.2998], ["Cu", "2e", 0.5454, 0.25, 0.9034], ["Cu", "2e", 0.6472, 0.25, 0.1995], ["Cu", "2e", 0.748, 0.25, 0.4945], ["Cu", "2e", 0.9418, 0.25, 0.103]], "relaxed_in": "r²SCAN", "starting_structure": "a calculated one from the Alexandria database"}, "ground_state": {"method": "r²SCAN", "program": "our DFT code", "energy_above_hull_meV_per_atom": 15, "magnetic_order": "none"}, "notes_on_the_results": {"notes": ["Within 1.5 eV of the Fermi level the density of states, per eV and atom and averaged over about 0.1 eV, is highest (3.84) at the lower end of that range. Within 1.5 eV of the Fermi level it is lowest (0.18) at +0.45 eV."]}, "run_times": {"this_property": ["Our DFT code, r²SCAN single point with density of states (20 atoms, 180 k-points, 1,280-point k-mesh for the density of states): 3.6 min on 16 vCPUs (Intel Xeon)."]}}